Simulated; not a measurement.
{"formula": "La2FeB10", "space_group": "Pbam", "property": "orbital make-up of the electronic states", "method": {"name": "r²SCAN, with Löwdin's projections of the states", "program": "our DFT code", "known_error": "In our tests on 61 crystals, our DFT code and VASP agreed within 0.05 eV on a centre and 1 point on a share nine times in ten, but another choice of orbitals often changes a share by 10 to 60% of itself, and typically moves a centre by 0.1 eV, or by 0.3 for an early metal's d and 0.7 for a metal's p."}, "notes": ["Our DFT code projects the states on free atoms' orbitals, made orthogonal by Löwdin's method, and our own script averages over energy, so counts and shares are approximate.", "A shell's centre is the mean energy of the middle 80% of its filled states, over all its element's atoms, and its marks are the means around their 10% and 90% points. Its count includes its share of the bonds, so a formally empty shell has one too.", "Energies are from the Fermi level, and states are counted down to −12 eV, or −17 for La 5d and B 2p. A shell may have gaps between its marks, so its centre is a mean and needn't be a level. Weight in a distant band can pull a mark far out, and the centre too.", "Densities of states are of both spins, and are converged to about 5%, except beside narrow peaks and in dips. Those at the Fermi level are averaged over about 0.1 eV, so beside a steep edge they take in its tail.", "The rest of the states lies in shells that aren't named, such as most elements' outer s, or in no orbital, as between the atoms. Most metals' empty p shells aren't projected on, so their neighbours' counts and shares take in part of that weight.", "The d shell of La is wide enough to take in part of the neighbours' states, so its weight in the filled states and at the Fermi level can be too high.", "The f shell of La is empty in the free atom, so its count is mixed in from other states, and its weight in the filled states and at the Fermi level depends much on the projection.", "The remaining notes are on the crystal's structure and ground state.", "r²SCAN can give a metal moments that are too large, or that the real one lacks, and can choose the wrong order."], "values": {"filled_shells": {"La 5d": {"electrons_per_atom": 1.8, "centre_eV": -4.21, "lower_mark_eV": -9.5, "upper_mark_eV": -0.8}, "La 4f": {"electrons_per_atom": 0.2, "centre_eV": -2.57, "lower_mark_eV": -6.3, "upper_mark_eV": -0.6}, "Fe 3d": {"electrons_per_atom": 6.7, "centre_eV": -2.33, "lower_mark_eV": -4.6, "upper_mark_eV": -0.9}, "B 2p": {"electrons_per_atom": 2.4, "centre_eV": -4.73, "lower_mark_eV": -10.7, "upper_mark_eV": -1.7}}, "states_at_the_fermi_level_per_eV_per_atom": 0.17, "mean_states_per_eV_per_atom_in_ranges_from_the_fermi_level": {"−1.5 to 0 eV": 0.21, "−0.3 to 0 eV": 0.17, "0 to 0.3 eV": 0.22, "0 to 1.5 eV": 0.24}, "shares_at_the_fermi_level_percent": {"La 5d": 32, "Fe 3d": 30, "B 2p": 29, "La 4f": 6, "the rest": 4}, "states_at_the_fermi_level_per_eV_per_atom_of_its_element": {"La 5d": 0.35, "La 4f": 0.066, "Fe 3d": 0.66, "B 2p": 0.063}}, "structure": {"cell": {"a": 5.694, "b": 11.345, "c": 4.229}, "sites": [["La", "4g", 0.1989, 0.3645, 0], ["Fe", "2b", 0, 0, 0.5], ["B", "4h", 0.0374, 0.1869, 0.5], ["B", "4h", 0.1286, 0.5409, 0.5], ["B", "4h", 0.1545, 0.697, 0.5], ["B", "8i", 0.2023, 0.1127, 0.2033]], "relaxed_in": "r²SCAN", "starting_structure": "a calculated one from the Alexandria database"}, "ground_state": {"method": "r²SCAN", "program": "our DFT code", "energy_above_hull_meV_per_atom": 0, "magnetic_order": "antiferromagnetic"}, "notes_on_the_results": {"notes": ["Within 1.5 eV of the Fermi level the density of states, per eV and atom and averaged over about 0.1 eV, is highest (0.52) at the lower end of that range. Within 1.5 eV of the Fermi level it is lowest (0.047) at −0.60 eV."]}, "run_times": {"this_property": ["Our DFT code, r²SCAN single point with density of states (52 atoms, 81 k-points, 576-point k-mesh for the density of states, spin-polarised): 16 min on 16 vCPUs (AMD EPYC)."]}}